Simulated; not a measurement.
{"formula": "Pd6ZnIn3", "space_group": "P2_1/m", "property": "relaxed structure and formation energy", "method": {"name": "r²SCAN", "program": "dft", "known_error": "On alloys and other crystals with few anions or none in our tests, it missed measured formation enthalpies by 0.05 eV per atom and volumes by 1.5% on average. Its competing phases and elements may have used any of our builds. Put on one zero, their energies agreed within 0.13 meV per atom in nine of ten, but about one magnetic run in fifty ended in another state."}, "notes": ["A learned potential took the relaxation's first steps, and DFT finished it. No distortion of lower symmetry was looked for, except any that an order of spins or orbitals brings, so the crystal may be unstable against one.", "The hull is built from a list of measured and predicted phases of these elements, in the same method. Most of those were relaxed by a learned potential and then loosely by DFT, which in a few left the potential's cell as it was.", "In our tests the cohesive energies of 22 transition metals missed by 0.4 eV per atom on average, and a compound carries its elements' errors in proportion.", "The states at the Fermi level are averaged over about 0.1 eV.", "A label such as Pd1 counts that element's sites, in the structure's order.", "The formation energy is relative to fcc Pd (ferromagnetic in r²SCAN, unlike the real metal; the moments lower that metal by about 10 meV per Pd atom), hcp Zn and tetragonal In.", "Our list of phases has no other structure of this formula, so none was compared."], "values": {"formation_energy_eV_per_atom": -0.537, "energy_above_hull_meV_per_atom": 46, "cohesive_energy_eV_per_atom": 3.86, "band_gap_eV": 0.0, "states_at_fermi_level_per_eV_per_atom": 0.33, "unenhanced_sommerfeld_coefficient_mJ_per_K2_per_mol_of_atoms": 0.78, "density_g_per_cm3": 10.74, "volume_Å3_per_atom": 16.21, "magnetic_order": "none", "dimensions_of_bonding": 3, "is_polar": false, "nearest_neighbours_Å": {"Pd–Zn": 2.59, "Pd–In": 2.66}, "neighbours": {"Pd1": "7 In at 2.74 to 2.91 Å and 5 Pd (1 at 2.86, 2 at 2.95 and 2 at 2.99 Å) [anticuboctahedron]", "Pd2 and Pd5": "3 Zn at 2.63 to 2.73 Å, 4 In at 2.72 to 2.99 Å and 5 Pd at 2.82 to 3.07 Å", "Pd3": "4 In (1 at 2.74, 1 at 2.84 and 2 at 2.97 Å) and 8 Pd at 2.79 to 2.95 Å [anticuboctahedron]", "Pd4": "1 Zn at 2.59 Å, 4 In (1 at 2.66, 2 at 2.75 and 1 at 2.79 Å) and 7 Pd at 2.79 to 3.04 Å [anticuboctahedron]", "Pd6": "1 Zn at 2.64 Å, 5 In (2 at 2.72, 1 at 2.73 and 2 at 2.87 Å) and 6 Pd (2 at 2.79, 1 at 2.88 and 3 at 3.07 Å) [anticuboctahedron]", "Zn": "8 Pd at 2.59 to 2.73 Å, 2 In at 2.99 and 3.06 Å and 2 Zn at 3.11 Å [distorted anticuboctahedron]", "In1": "8 Pd at 2.66 to 2.87 Å, 1 Zn at 2.99 Å and 3 In at 3.10 Å [distorted anticuboctahedron]", "In2": "11 Pd at 2.74 to 2.99 Å and 1 In at 3.10 Å [anticuboctahedron]", "In3": "9 Pd at 2.72 to 2.88 Å, 1 Zn at 3.06 Å and 2 In at 3.10 Å"}, "lowest_mixture_of_other_formulas": [{"formula": "Pd5In3", "space_group": "Pbam", "share_of_atoms": 0.8, "formation_energy_eV_per_atom": -0.579, "structure_is_from": "the Materials Project"}, {"formula": "PdZn", "space_group": "P4/mmm", "share_of_atoms": 0.2, "formation_energy_eV_per_atom": -0.596, "structure_is_from": "the Materials Project"}], "energy_above_that_mixture_meV_per_atom": 46}, "structure": {"cell": {"a": 7.561, "b": 4.634, "c": 9.953, "beta": 111.62}, "sites": [["Pd", "2e", 0.0354, 0.25, 0.422], ["Pd", "2e", 0.257, 0.25, 0.0099], ["Pd", "2e", 0.3438, 0.25, 0.321], ["Pd", "2e", 0.4359, 0.25, 0.6354], ["Pd", "2e", 0.643, 0.25, 0.1965], ["Pd", "2e", 0.8317, 0.25, 0.8221], ["Zn", "2e", 0.5466, 0.25, 0.9144], ["In", "2e", 0.1381, 0.25, 0.7167], ["In", "2e", 0.7137, 0.25, 0.5126], ["In", "2e", 0.9646, 0.25, 0.1175]], "relaxed_in": "r²SCAN", "before_relaxation": {"source": "a calculated one from the Alexandria database", "space_group": "P2_1/m", "cell": {"a": 7.642, "b": 4.679, "c": 10.039, "beta": 111.58}, "sites": [["Pd", "2e", 0.0357, 0.25, 0.4218], ["Pd", "2e", 0.2563, 0.25, 0.0101], ["Pd", "2e", 0.3441, 0.25, 0.3202], ["Pd", "2e", 0.4354, 0.25, 0.6343], ["Pd", "2e", 0.6424, 0.25, 0.1976], ["Pd", "2e", 0.8327, 0.25, 0.8223], ["Zn", "2e", 0.5467, 0.25, 0.914], ["In", "2e", 0.1385, 0.25, 0.7166], ["In", "2e", 0.7142, 0.25, 0.5133], ["In", "2e", 0.9643, 0.25, 0.1179]]}}, "notes_on_the_results": {"notes": ["No lower state came from starting with parallel spins."]}, "run_times": {"relaxation_and_ground_state": ["The learned potential PET-MAD, first guess at the structure, which DFT may not use (20 atoms): 13 s on 4 vCPUs (Intel Xeon).", "r²SCAN single point (20 atoms, 36 k-points, spin-polarised): 32 s on 4 vCPUs (Intel Xeon).", "r²SCAN single point, 4 runs (20 atoms): from 5 s (96 k-points, light settings) to 27 s (96 k-points, spin-polarised, light settings) on 16 vCPUs, summing to 73 s.", "r²SCAN relaxation, 2 runs (20 atoms): 47 s (120 k-points, 6 steps) and 63 s (288 k-points, 4 steps) on 16 vCPUs (Intel Xeon).", "r²SCAN single point with band energies (20 atoms, 140 k-points, bands at 216 k-points): 92 s on 16 vCPUs (Intel Xeon).", "Together these used 76 vCPU-minutes."]}}